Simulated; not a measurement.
{"material": "Ni(001) on CoSi(001) (FeSi structure)", "family": "metal films on ceramics with which they would react", "design": {"metal": "Ni(001)", "substrate": "CoSi(001)"}, "interface": "Ni(001) on CoSi(001) (FeSi structure)", "metal_structure": "fcc", "model": "A clean film on a clean face, at 0 K. It is strained to a common cell with at least six of its atoms to a layer, and never to a smaller one or a multiple of that, even where the two lattices match, so it usually meets the face at many different sites. The work of adhesion is the work to part them, or twice the metal's surface energy if that is less. The contact angle follows from it by the Young–Dupré equation.", "method": "r²SCAN+rVV10 with PAW at 450 eV, in the DFT code. The learned potential PET-MAD searched for the face's reconstruction and the film's placing, and DFT relaxed the lowest that it found, with the ceramic's lower half held and the film's outer layers rigid. There is no dipole correction. Each material's crystal and surface energy, and an insulator's band edges, were calculated once beforehand, and aren't among this design's timed runs.", "check_against_measurements": {"summary": "This method failed its check. On 45 pairs that would react, changes in the work of adhesion were 1.3 J/m² from those of liquid drops, mostly read at second hand, where 0.45 was allowed and predicting none gives 0.94. Under half of the large changes had the right sign. The drops' works were divided by 0.78, for temperature. A real drop lies on the products of its reaction, while this film lies on the unreacted crystal. The angle was not scored, and the height and any barrier are unchecked.", "properties": {}}, "warnings": ["The pair was screened for reactions by a potential with no spin, which can miss this metal's."], "caution": "Some of these results are doubtful; see the notes after them.", "work_of_adhesion_J_per_m2": 4.07, "work_to_part_J_per_m2": 4.07, "work_to_part_before_sides_relax_J_per_m2": 4.49, "work_to_part_by_PET_MAD_J_per_m2": 3.8, "given_back_as_sides_relax_J_per_m2": {"film": 0.25, "ceramic": 0.17}, "contact_angle_degrees": 67, "metal_surface_energy_J_per_m2": 2.91, "ceramic_surface_energy_mean_of_both_faces_J_per_m2": 2.4, "first_layer_above_highest_ceramic_atom_angstrom": 1.66, "first_layer_to_nearest_ceramic_atom": {"Ni–Co": {"least_angstrom": 2.21, "mean_angstrom": 2.48, "film_atoms": 13, "film_atoms_near_the_least": 8, "near_means_within_angstrom": 0.35}, "Ni–Si": {"least_angstrom": 2.14, "mean_angstrom": 2.36, "film_atoms": 13, "film_atoms_near_the_least": 11, "near_means_within_angstrom": 0.35}}, "in_the_top_angstrom_of_a_cell_of_the_bare_face": "2 Si and 2 Co", "area_angstrom2": 76.6, "film_principal_strains": [-0.0098, -0.0098], "angle_as_laid_between_film_shortest_in_plane_bond_and_face_shortest_repeat_degrees": 33.7, "k_mesh": [3, 3, 1], "crystals": ["CoSi is indexed in P213, with a = 4.376 Å, as DFT relaxed it. It started from the Crystallography Open Database's entry 1010036, which PET-MAD relaxed first."], "structure_relaxed_by_PET_MAD": {"cell_angstrom": [[8.751, 0.0, 0.0], [0.0, 8.751, 0.0], [0.0, 0.0, 25.358]], "elements": ["Co", "Co", "Co", "Co", "Si", "Si", "Si", "Si", "Si", "Si", "Si", "Si", "Co", "Co", "Co", "Co", "Co", "Co", "Co", "Co", "Si", "Si", "Si", "Si", "Si", "Si", "Si", "Si", "Co", "Co", "Co", "Co", "Co", "Co", "Co", "Co", "Si", "Si", "Si", "Si", "Si", "Si", "Si", "Si", "Co", "Co", "Co", "Co", "Co", "Co", "Co", "Co", "Si", "Si", "Si", "Si", "Si", "Si", "Si", "Si", "Co", "Co", "Co", "Co", "Ni", "Ni", "Ni", "Ni", "Ni", "Ni", "Ni", "Ni", "Ni", "Ni", "Ni", "Ni", "Ni", "Ni", "Ni", "Ni", "Ni", "Ni", "Ni", "Ni", "Ni", "Ni", "Ni", "Ni", "Ni", "Ni", "Ni", "Ni", "Ni", "Ni", "Ni", "Ni", "Ni", "Ni", "Ni", "Ni", "Ni", "Ni", "Ni", "Ni", "Ni", "Ni", "Ni", "Ni", "Ni", "Ni", "Ni", "Ni", "Ni", "Ni", "Ni", "Ni"], "positions_angstrom": [[3.882, 2.608, 5.547], [3.882, 6.984, 5.547], [8.257, 2.608, 5.547], [8.257, 6.984, 5.547], [1.685, 1.8, 5.5], [1.685, 6.176, 5.5], [6.061, 1.8, 5.5], [6.061, 6.176, 5.5], [3.946, 0.416, 6.126], [3.946, 4.792, 6.126], [8.322, 0.416, 6.126], [8.322, 4.792, 6.126], [1.721, 3.952, 6.346], [1.721, 8.328, 6.346], [6.097, 3.952, 6.346], [6.097, 8.328, 6.346], [2.627, 1.715, 7.622], [2.627, 6.091, 7.622], [7.002, 1.715, 7.622], [7.002, 6.091, 7.622], [0.401, 2.591, 7.635], [0.401, 6.967, 7.635], [4.776, 2.591, 7.635], [4.776, 6.967, 7.635], [2.598, 3.966, 8.458], [2.598, 8.342, 8.458], [6.973, 3.966, 8.458], [6.973, 8.342, 8.458], [0.456, 0.456, 8.503], [0.456, 4.831, 8.503], [4.831, 0.456, 8.503], [4.831, 4.831, 8.503], [3.893, 2.641, 9.748], [3.906, 7.037, 9.76], [8.289, 2.641, 9.764], [8.288, 7.029, 9.751], [1.784, 1.764, 9.89], [1.772, 6.15, 9.819], [6.126, 1.771, 9.873], [6.142, 6.13, 9.828], [3.979, 0.428, 10.701], [3.994, 4.721, 10.674], [8.322, 0.424, 10.617], [8.351, 4.767, 10.609], [1.753, 3.878, 10.723], [1.727, 8.288, 10.684], [6.12, 3.86, 10.694], [6.102, 8.262, 10.664], [2.697, 1.744, 12.068], [2.674, 6.126, 11.88], [7.025, 1.73, 11.985], [7.044, 6.092, 11.9], [0.486, 2.623, 12.269], [0.434, 7.011, 12.141], [4.828, 2.581, 12.669], [4.782, 6.964, 12.084], [2.642, 4.139, 12.94], [2.542, 8.288, 12.864], [7.15, 3.931, 12.784], [7.054, 8.195, 12.754], [0.375, 0.451, 12.738], [0.47, 4.905, 12.7], [4.878, 0.306, 12.842], [4.96, 4.846, 12.752], [16.961, 10.951, 14.377], [11.635, 11.494, 14.614], [9.661, 12.81, 14.732], [14.783, 12.22, 14.611], [12.777, 13.644, 14.771], [10.809, 14.982, 14.336], [8.786, 16.272, 14.475], [16.308, 14.168, 14.486], [14.355, 15.628, 14.289], [12.334, 16.906, 14.749], [10.326, 9.537, 14.661], [15.581, 17.761, 14.706], [13.562, 10.239, 14.799], [8.548, 9.213, 16.329], [11.899, 9.86, 16.44], [9.869, 11.193, 16.388], [15.294, 10.609, 16.403], [13.227, 11.931, 16.44], [11.195, 13.263, 16.427], [9.197, 14.606, 16.301], [16.61, 12.578, 16.331], [14.611, 13.967, 16.318], [12.576, 15.274, 16.392], [10.531, 16.571, 16.341], [15.956, 15.929, 16.314], [13.975, 17.252, 16.406], [16.951, 10.893, 18.125], [11.566, 11.566, 18.125], [9.546, 12.912, 18.125], [14.932, 12.239, 18.125], [12.912, 13.586, 18.125], [10.892, 14.932, 18.125], [8.873, 16.278, 18.125], [16.278, 14.259, 18.125], [14.258, 15.605, 18.125], [12.239, 16.951, 18.125], [10.219, 9.546, 18.125], [15.605, 17.624, 18.125], [13.585, 10.22, 18.125], [8.536, 9.21, 19.858], [11.902, 9.883, 19.858], [9.883, 11.229, 19.858], [15.268, 10.556, 19.858], [13.249, 11.902, 19.858], [11.229, 13.249, 19.858], [9.21, 14.595, 19.858], [16.615, 12.576, 19.858], [14.595, 13.922, 19.858], [12.576, 15.268, 19.858], [10.556, 16.615, 19.858], [15.941, 15.942, 19.858], [13.922, 17.288, 19.858]]}, "structure_relaxed_by_DFT": {"cell_angstrom": [[8.751, 0.0, 0.0], [0.0, 8.751, 0.0], [0.0, 0.0, 25.358]], "elements": ["Co", "Co", "Co", "Co", "Si", "Si", "Si", "Si", "Si", "Si", "Si", "Si", "Co", "Co", "Co", "Co", "Co", "Co", "Co", "Co", "Si", "Si", "Si", "Si", "Si", "Si", "Si", "Si", "Co", "Co", "Co", "Co", "Co", "Co", "Co", "Co", "Si", "Si", "Si", "Si", "Si", "Si", "Si", "Si", "Co", "Co", "Co", "Co", "Co", "Co", "Co", "Co", "Si", "Si", "Si", "Si", "Si", "Si", "Si", "Si", "Co", "Co", "Co", "Co", "Ni", "Ni", "Ni", "Ni", "Ni", "Ni", "Ni", "Ni", "Ni", "Ni", "Ni", "Ni", "Ni", "Ni", "Ni", "Ni", "Ni", "Ni", "Ni", "Ni", "Ni", "Ni", "Ni", "Ni", "Ni", "Ni", "Ni", "Ni", "Ni", "Ni", "Ni", "Ni", "Ni", "Ni", "Ni", "Ni", "Ni", "Ni", "Ni", "Ni", "Ni", "Ni", "Ni", "Ni", "Ni", "Ni", "Ni", "Ni", "Ni", "Ni", "Ni", "Ni"], "positions_angstrom": [[3.882, 2.608, 5.547], [3.882, 6.984, 5.547], [8.257, 2.608, 5.547], [8.257, 6.984, 5.547], [1.685, 1.8, 5.5], [1.685, 6.176, 5.5], [6.061, 1.8, 5.5], [6.061, 6.176, 5.5], [3.946, 0.416, 6.126], [3.946, 4.792, 6.126], [8.322, 0.416, 6.126], [8.322, 4.792, 6.126], [1.721, 3.952, 6.346], [1.721, 8.328, 6.346], [6.097, 3.952, 6.346], [6.097, 8.328, 6.346], [2.627, 1.715, 7.622], [2.627, 6.091, 7.622], [7.002, 1.715, 7.622], [7.002, 6.091, 7.622], [0.401, 2.591, 7.635], [0.401, 6.967, 7.635], [4.776, 2.591, 7.635], [4.776, 6.967, 7.635], [2.598, 3.966, 8.458], [2.598, 8.342, 8.458], [6.973, 3.966, 8.458], [6.973, 8.342, 8.458], [0.456, 0.456, 8.503], [0.456, 4.831, 8.503], [4.831, 0.456, 8.503], [4.831, 4.831, 8.503], [3.889, 2.638, 9.763], [3.897, 7.033, 9.767], [8.276, 2.638, 9.774], [8.29, 7.03, 9.775], [1.775, 1.76, 9.911], [1.758, 6.148, 9.843], [6.122, 1.759, 9.892], [6.138, 6.137, 9.844], [3.967, 0.415, 10.717], [3.99, 4.722, 10.698], [8.314, 0.414, 10.628], [8.352, 4.764, 10.617], [1.752, 3.873, 10.733], [1.736, 8.3, 10.7], [6.107, 3.846, 10.709], [6.087, 8.276, 10.668], [2.716, 1.757, 12.084], [2.689, 6.142, 11.892], [7.054, 1.733, 12.002], [7.055, 6.09, 11.901], [0.492, 2.651, 12.299], [0.425, 7.031, 12.126], [4.834, 2.605, 12.67], [4.788, 6.982, 12.114], [2.648, 4.16, 12.962], [2.554, 8.279, 12.869], [7.171, 3.946, 12.806], [7.053, 8.18, 12.765], [0.385, 0.466, 12.759], [0.491, 4.938, 12.71], [4.895, 0.329, 12.867], [4.998, 4.867, 12.774], [16.966, 10.937, 14.424], [11.604, 11.508, 14.643], [9.608, 12.845, 14.756], [14.814, 12.216, 14.653], [12.835, 13.609, 14.791], [10.874, 14.97, 14.389], [8.827, 16.265, 14.512], [16.3, 14.199, 14.524], [14.322, 15.643, 14.361], [12.315, 16.95, 14.782], [10.316, 9.535, 14.688], [15.585, 17.746, 14.73], [13.566, 10.252, 14.818], [8.546, 9.222, 16.368], [11.905, 9.875, 16.473], [9.88, 11.199, 16.416], [15.283, 10.6, 16.436], [13.228, 11.927, 16.472], [11.2, 13.262, 16.441], [9.204, 14.615, 16.342], [16.615, 12.574, 16.372], [14.614, 13.962, 16.366], [12.573, 15.267, 16.411], [10.54, 16.591, 16.382], [15.959, 15.937, 16.348], [13.968, 17.256, 16.432], [16.953, 10.896, 18.169], [11.567, 11.569, 18.169], [9.548, 12.916, 18.169], [14.933, 12.242, 18.169], [12.914, 13.589, 18.169], [10.894, 14.935, 18.169], [8.875, 16.282, 18.169], [16.28, 14.262, 18.169], [14.26, 15.608, 18.169], [12.241, 16.955, 18.169], [10.221, 9.55, 18.169], [15.606, 17.628, 18.169], [13.587, 10.223, 18.169], [8.538, 9.213, 19.902], [11.904, 9.886, 19.902], [9.884, 11.233, 19.902], [15.27, 10.559, 19.902], [13.25, 11.906, 19.902], [11.231, 13.252, 19.902], [9.211, 14.598, 19.902], [16.616, 12.579, 19.902], [14.597, 13.925, 19.902], [12.577, 15.272, 19.902], [10.558, 16.618, 19.902], [15.943, 15.945, 19.902], [13.924, 17.291, 19.902]]}, "notes_on_the_results": {"warnings": ["Some of the ceramic's atoms have moments in the joined cell, so its bare slab was relaxed with spin too, from those moments. That lowered it by 0.16 J/m², with moments that ended at up to 0.92 μB. The work to part allows for this, though only roughly, since the two cells' moments needn't be arranged alike. The ceramic's surface energy doesn't.", "By PET-MAD's energies of known phases, these two would react, by 0.14 eV an atom. This is their contact before any new phase has grown."]}, "run_times": ["search of a film's placings with PET-MAD (116 atoms): 79 s on 16 vCPUs (AMD EPYC).", "r²SCAN+rVV10 relaxation of a slab (116 atoms): 602 s on 60 vCPUs (Intel Xeon).", "r²SCAN+rVV10 relaxation of a slab, 5 runs (52 to 64 atoms): 95 to 2,068 s each on 16 vCPUs (Intel Xeon)."]}